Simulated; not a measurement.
{"series": "added X (10.7 per nm², or 3/4 for each (1×1) cell of the unreconstructed face), on Mo(110), with half a layer of O in threefold hollows (2×1)", "what_changes": "the halogen X", "about": "These values are gathered from the members' own records, and the series may have further members that aren't given here. A pair of members is compared in the methods that have both. The methods disagree on it if two put it in opposite orders, each by more than any stated margin, and it's otherwise too close to tell if one is within that margin. Signs are counted likewise. A percentage is null where the mean size is within the margin. Agreement between methods doesn't show that they're right.", "quantities": [{"quantity": "the mean energy of 1/2 X₂(g) → X(surface), in eV", "methods_and_checks": ["r²SCAN+rVV10, on the lowest structures that a search on learned potentials and DFT's relaxations found. A mean or a change counts from the starting surface. RPBE and rev-vdW-DF2 are single points on the r²SCAN+rVV10 structures and lattice, and of those only rev-vdW-DF2 has dispersion. The cell keeps the untreated lattice, so a modified layer can be strained. Energies have no zero-point, thermal or spin–orbit terms, and none is a barrier. Against measurements, r²SCAN+rVV10 overbound atoms on metals by a mean 12% of their bonds (28% for halogens), where RPBE erred by 5%, and its shifts of levels were off by 38%. Both missed our marks."], "members": [{"member": "F", "note": "Back bonds broken in the cell: 10. Added atoms that lie beneath a neighbour: 2. The starting surface's adsorbed O counts among its own atoms, so an O's hop to another site also breaks back bonds. Atoms other than H, N, O, S and halogens that lie over 1.2 Å from the starting places that they best match: 1 Mo (up to 2.6 Å; 1 lifted by over 1.5 Å, and at most 2.6). New bonds among the surface's own atoms: 6 Mo–O.", "r²SCAN+rVV10": -3.72, "RPBE": -3.02, "rev-vdW-DF2": -3.42}, {"member": "Cl", "note": "Back bonds broken in the cell: 22. Added atoms that lie beneath a neighbour: 2. The starting surface's adsorbed O counts among its own atoms, so an O's hop to another site also breaks back bonds. Atoms other than H, N, O, S and halogens that lie over 1.2 Å from the starting places that they best match: 3 Mo (up to 6.1 Å; 3 lifted by over 1.5 Å, and at most 4.7). New bonds among the surface's own atoms: 15 Mo–O and 1 Mo–Mo.", "r²SCAN+rVV10": -1.88, "RPBE": -1.2, "rev-vdW-DF2": -1.67}], "agreement": {"margin": 0.03, "all methods": {"on_each_member's_sign": {"agree": 2, "disagree": 0}, "on_each_pair's_order": {"agree": 1, "disagree": 0}}, "RPBE against r²SCAN+rVV10": {"on_each_member's_sign": {"agree": 2, "disagree": 0}, "on_each_pair's_order": {"agree": 1, "disagree": 0}, "mean_difference": 0.69, "mean_absolute_difference_as_percent_of_the_mean_size": 24.6, "mean_absolute_difference_in_changes_between_members_as_percent_of_their_mean_size": 1.1}, "rev-vdW-DF2 against r²SCAN+rVV10": {"on_each_member's_sign": {"agree": 2, "disagree": 0}, "on_each_pair's_order": {"agree": 1, "disagree": 0}, "mean_difference": 0.255, "mean_absolute_difference_as_percent_of_the_mean_size": 9.1, "mean_absolute_difference_in_changes_between_members_as_percent_of_their_mean_size": 4.9}}}, {"quantity": "the change of the work function, in eV", "methods_and_checks": ["r²SCAN+rVV10, on the lowest structures that a search on learned potentials and DFT's relaxations found. A mean or a change counts from the starting surface. RPBE and rev-vdW-DF2 are single points on the r²SCAN+rVV10 structures and lattice, and of those only rev-vdW-DF2 has dispersion. The cell keeps the untreated lattice, so a modified layer can be strained. Energies have no zero-point, thermal or spin–orbit terms, and none is a barrier. Against measurements, r²SCAN+rVV10 overbound atoms on metals by a mean 12% of their bonds (28% for halogens), where RPBE erred by 5%, and its shifts of levels were off by 38%. Both missed our marks. A rebuilt layer's shift of levels depends on the structure that its search ended in, which all the methods share. In 76 such layers a second search moved it by a mean 22% (0.24 eV) in r²SCAN+rVV10, and by up to 2 eV, with a change of sign. It moved 78 plain overlayers' shifts by a mean 4%, and seven of those by 0.05 to 0.5 eV."], "members": [{"member": "F", "r²SCAN+rVV10": 0.97, "RPBE": 0.88, "rev-vdW-DF2": 0.81}, {"member": "Cl", "r²SCAN+rVV10": 0.52, "RPBE": 0.55, "rev-vdW-DF2": 0.35}], "agreement": {"margin": 0.03, "all methods": {"on_each_member's_sign": {"agree": 2, "disagree": 0}, "on_each_pair's_order": {"agree": 1, "disagree": 0}}, "RPBE against r²SCAN+rVV10": {"on_each_member's_sign": {"agree": 2, "disagree": 0}, "on_each_pair's_order": {"agree": 1, "disagree": 0}, "mean_difference": -0.03, "mean_absolute_difference_as_percent_of_the_mean_size": 8.1, "mean_absolute_difference_in_changes_between_members_as_percent_of_their_mean_size": 26.7}, "rev-vdW-DF2 against r²SCAN+rVV10": {"on_each_member's_sign": {"agree": 2, "disagree": 0}, "on_each_pair's_order": {"agree": 1, "disagree": 0}, "mean_difference": -0.165, "mean_absolute_difference_as_percent_of_the_mean_size": 22.1, "mean_absolute_difference_in_changes_between_members_as_percent_of_their_mean_size": 2.2}}}, {"quantity": "the energy to take off MoO₂X₂(g), in eV", "methods_and_checks": ["r²SCAN+rVV10. Each value is one local removal from the lowest structure that a search found, with ligands from within 5 Å. What stays behind was only relaxed, so a value is an upper bound, and can jump by several eV between members with the atom that was within reach and how well its hole heals. All the methods share those structures, so their agreement doesn't make such a jump a trend in etching. None has been checked against a measurement. RPBE and rev-vdW-DF2 are single points on the r²SCAN+rVV10 structures and lattice, and of those only rev-vdW-DF2 has dispersion. The cell keeps the untreated lattice, so a modified layer can be strained. Energies have no zero-point, thermal or spin–orbit terms, and none is a barrier."], "members": [{"member": "F", "note": "Bonds cut: 7 Mo–O and 3 Mo–F. It had 3 of its 4 ligands, and took 1 from other atoms.", "r²SCAN+rVV10": 1.81, "RPBE": -0.58, "rev-vdW-DF2": 1.16}, {"member": "Cl", "note": "Bonds cut: 2 Mo–Mo, 4 Mo–Cl and 6 Mo–O. It had 2 of its 4 ligands, and took 2 from other atoms.", "r²SCAN+rVV10": 3.07, "RPBE": 1.58, "rev-vdW-DF2": 2.49}], "agreement": {"margin": 0.03, "all methods": {"on_each_member's_sign": {"agree": 1, "disagree": 1}, "on_each_pair's_order": {"agree": 1, "disagree": 0}}, "RPBE against r²SCAN+rVV10": {"on_each_member's_sign": {"agree": 1, "disagree": 1}, "on_each_pair's_order": {"agree": 1, "disagree": 0}, "mean_difference": -1.94, "mean_absolute_difference_as_percent_of_the_mean_size": 79.5, "mean_absolute_difference_in_changes_between_members_as_percent_of_their_mean_size": 71.4}, "rev-vdW-DF2 against r²SCAN+rVV10": {"on_each_member's_sign": {"agree": 2, "disagree": 0}, "on_each_pair's_order": {"agree": 1, "disagree": 0}, "mean_difference": -0.615, "mean_absolute_difference_as_percent_of_the_mean_size": 25.2, "mean_absolute_difference_in_changes_between_members_as_percent_of_their_mean_size": 5.6}}}, {"quantity": "the energy to take off MoOX₄(g), in eV", "methods_and_checks": ["r²SCAN+rVV10. Each value is one local removal from the lowest structure that a search found, with ligands from within 5 Å. What stays behind was only relaxed, so a value is an upper bound, and can jump by several eV between members with the atom that was within reach and how well its hole heals. All the methods share those structures, so their agreement doesn't make such a jump a trend in etching. None has been checked against a measurement. RPBE and rev-vdW-DF2 are single points on the r²SCAN+rVV10 structures and lattice, and of those only rev-vdW-DF2 has dispersion. The cell keeps the untreated lattice, so a modified layer can be strained. Energies have no zero-point, thermal or spin–orbit terms, and none is a barrier."], "members": [{"member": "F", "note": "Bonds cut: 3 Mo–F and 2 Mo–O. It had 5 of its 5 ligands already.", "r²SCAN+rVV10": 2.61, "RPBE": 0.23, "rev-vdW-DF2": 1.82}, {"member": "Cl", "note": "Bonds cut: 2 Mo–Mo, 5 Mo–Cl and 3 Mo–O. It had 4 of its 5 ligands, but by the net change it left 1 of those behind, and took 2 from other atoms. With the rest in its lowest known form it would be 1.48 eV in r²SCAN+rVV10.", "r²SCAN+rVV10": 4.97, "RPBE": 1.89, "rev-vdW-DF2": 4.19}], "agreement": {"margin": 0.03, "all methods": {"on_each_member's_sign": {"agree": 2, "disagree": 0}, "on_each_pair's_order": {"agree": 1, "disagree": 0}}, "RPBE against r²SCAN+rVV10": {"on_each_member's_sign": {"agree": 2, "disagree": 0}, "on_each_pair's_order": {"agree": 1, "disagree": 0}, "mean_difference": -2.73, "mean_absolute_difference_as_percent_of_the_mean_size": 72.0, "mean_absolute_difference_in_changes_between_members_as_percent_of_their_mean_size": 29.7}, "rev-vdW-DF2 against r²SCAN+rVV10": {"on_each_member's_sign": {"agree": 2, "disagree": 0}, "on_each_pair's_order": {"agree": 1, "disagree": 0}, "mean_difference": -0.785, "mean_absolute_difference_as_percent_of_the_mean_size": 20.7, "mean_absolute_difference_in_changes_between_members_as_percent_of_their_mean_size": 0.4}}}]}